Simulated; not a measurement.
{"formula": "Mg2TaIr3", "space_group": "Cmmm", "property": "relaxed structure and formation energy", "method": {"name": "r²SCAN", "program": "our DFT code", "known_error": "On alloys and other crystals with few anions or none in our tests, it missed measured formation enthalpies by 0.05 eV per atom and volumes by 1.5% on average. Its competing phases and elements may have used any of our builds. Put on one zero, their energies agreed within 0.13 meV per atom in nine of ten, but about one magnetic run in fifty ended in another state."}, "notes": ["A learned potential took the relaxation's first steps, and DFT finished it. No distortion of lower symmetry was looked for, except any that an order of spins or orbitals brings, so the crystal may be unstable against one.", "The values with spin–orbit coupling rest on a further run, with no atom moved. All the others leave it out. In our tests on six compounds, our DFT code and VASP differed by 0.01 eV per atom on average in the coupling's effect on the formation energy.", "The hull is built from a list of measured and predicted phases of these elements, in the same method. Most of those were relaxed by a learned potential and then loosely by DFT, which in a few left the potential's cell as it was.", "In our tests the cohesive energies of 22 transition metals missed by 0.4 eV per atom on average, and a compound carries its elements' errors in proportion.", "The states at the Fermi level are averaged over about 0.1 eV.", "A label such as Mg1 counts that element's sites, in the structure's order.", "The formation energy is relative to hcp Mg, bcc Ta and fcc Ir.", "Our list of phases has no other structure of this formula, so none was compared."], "values": {"formation_energy_eV_per_atom": -0.649, "energy_above_hull_meV_per_atom": 0, "cohesive_energy_eV_per_atom": 6.11, "band_gap_eV": 0.0, "states_at_fermi_level_per_eV_per_atom": 0.17, "unenhanced_sommerfeld_coefficient_mJ_per_K2_per_mol_of_atoms": 0.39, "density_g_per_cm3": 14.65, "volume_Å3_per_atom": 15.23, "magnetic_order": "none", "formation_energy_with_spin_orbit_eV_per_atom": -0.636, "band_gap_with_spin_orbit_eV": 0.0, "states_at_fermi_level_with_spin_orbit_per_eV_per_atom": 0.17, "dimensions_of_bonding": 3, "is_polar": false, "nearest_neighbours_Å": {"Ta–Ir": 2.64, "Mg–Ir": 2.7}, "neighbours": {"Mg1": "8 Ir (4 at 2.71 and 4 at 2.76 Å) and 6 Mg (2 at 3.10 and 4 at 3.14 Å)", "Mg2": "8 Ir (4 at 2.70 and 4 at 2.71 Å), 4 Ta at 3.08 Å and 2 Mg at 3.10 Å", "Mg3": "8 Ir (2 at 2.70, 2 at 2.71 and 4 at 2.73 Å), 2 Ta at 3.11 Å and 4 Mg (2 at 3.13 and 2 at 3.14 Å)", "Ta": "8 Ir (2 at 2.64, 4 at 2.68 and 2 at 2.71 Å), 4 Mg (2 at 3.08 and 2 at 3.11 Å) and 2 Ta at 3.24 Å", "Ir1": "2 Ta at 2.64 Å, 6 Mg (2 at 2.70 and 4 at 2.71 Å) and 6 Ir (1 at 3.09, 1 at 3.12 and 4 at 3.16 Å)", "Ir2": "3 Ta (2 at 2.68 and 1 at 2.71 Å), 5 Mg at 2.70 to 2.76 Å and 6 Ir at 3.01 to 3.20 Å"}, "lowest_mixture_of_other_formulas": [{"formula": "Mg3TaIr4", "space_group": "P4/mmm", "share_of_atoms": 0.667, "formation_energy_eV_per_atom": -0.618, "structure_is_from": "Alexandria"}, {"formula": "MgTaIr2", "space_group": "I4/mmm", "share_of_atoms": 0.333, "formation_energy_eV_per_atom": -0.676, "structure_is_from": "OQMD"}], "energy_above_that_mixture_meV_per_atom": -12}, "structure": {"cell": {"a": 4.432, "b": 13.288, "c": 6.209}, "sites": [["Mg", "2a", 0, 0, 0], ["Mg", "2d", 0, 0, 0.5], ["Mg", "4i", 0, 0.333, 0], ["Ta", "4j", 0, 0.339, 0.5], ["Ir", "4l", 0, 0.5, 0.2514], ["Ir", "8n", 0, 0.1695, 0.2578]], "relaxed_in": "r²SCAN", "before_relaxation": {"source": "a calculated one from the Alexandria database", "space_group": "Cmmm", "cell": {"a": 4.487, "b": 13.449, "c": 6.208}, "sites": [["Mg", "2a", 0, 0, 0], ["Mg", "2d", 0, 0, 0.5], ["Mg", "4i", 0, 0.3329, 0], ["Ta", "4j", 0, 0.3389, 0.5], ["Ir", "4l", 0, 0.5, 0.2512], ["Ir", "8n", 0, 0.1698, 0.2577]]}}, "notes_on_the_results": {"notes": ["The relaxed crystal is itself among the listed phases, one from Alexandria.", "No lower state came from starting with parallel spins.", "It has no gap, as the valence and conduction bands overlap, by at least 0.30 eV.", "With spin–orbit coupling it has no gap, as the valence and conduction bands overlap by at least 0.26 eV. Without it there is none, as they overlap by at least 0.30 eV. The two overlaps come from different k-points, so a change in them needn't all be the coupling's."]}, "run_times": {"relaxation_and_ground_state": ["The learned potential PET-MAD, first guess at the structure, which DFT may not use (12 atoms): 15 s on 4 vCPUs (AMD EPYC).", "Our DFT code, r²SCAN single point, 3 runs (12 atoms): from 9 s (48 k-points, spin-polarised) to 40 s (200 k-points, spin-polarised, light settings) on 4 vCPUs, summing to 71 s.", "Our DFT code, r²SCAN single point, 2 runs (12 atoms, 200 k-points, light settings): 4 s and 10 s (spin-polarised) on 16 vCPUs (AMD EPYC).", "Our DFT code, r²SCAN relaxation, 2 runs (12 atoms): 16 s (192 k-points, 5 steps) and 44 s (480 k-points, 3 steps) on 4 vCPUs (Intel Xeon 6975P-C).", "Our DFT code, r²SCAN single point with band energies, 2 runs (12 atoms, 270 k-points): 23 s (bands at 214 k-points) and 43 s (bands at 66 k-points) on 4 vCPUs.", "Our DFT code, r²SCAN single point with band energies (12 atoms, 270 k-points, bands at 673 k-points): 3 s on one H100 GPU.", "Our DFT code, r²SCAN single point with band energies (12 atoms, 270 k-points, bands at 40 k-points): 5 s on 16 vCPUs (AMD EPYC).", "Our DFT code, r²SCAN single point with density of states (12 atoms, 135 k-points, 1,080-point k-mesh for the density of states): 25 s on 4 vCPUs (Intel Xeon 6975P-C).", "Our DFT code, r²SCAN+SOC single point with density of states (12 atoms, 135 k-points, 1,080-point k-mesh for the density of states): 22 s on 16 vCPUs (AMD EPYC).", "Our DFT code, r²SCAN+SOC single point with band energies (12 atoms, 135 k-points, bands at 11 k-points): 32 s on 4 vCPUs (AMD EPYC 9R45).", "Together these used 29 vCPU-minutes and 3 s of an H100."]}}